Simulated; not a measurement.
{"formula": "MnVO3", "space_group": "Cmcm", "property": "Bader charges", "method": {"name": "r²SCAN+U (U = 1.7 eV on Mn and 1 eV on V), with Bader's analysis of the density", "program": "our DFT code", "known_error": "In our tests on over 100 crystals, our DFT code's and VASP's mean charges of an element differed by 0.01 e in the median, and by about 0.3 e at most, in perchlorates, where our DFT code's match a calculation with all the electrons."}, "notes": ["Sites are numbered by element in the order of the structure's list, and are given only where an element's atoms differ by 0.05 e or more.", "A Bader charge is not an oxidation state: in a salt it's usually smaller, and in an alloy it also counts how the atoms share the space.", "Our own script averages the atoms' charges, and gives any maximum of the density on a bond between two like atoms of a non-metal or metalloid to those atoms.", "The remaining notes are on the crystal's structure and ground state.", "In our tests on oxides, the gap in r²SCAN with a U missed measured ones by 0.5 eV on average, and was about as often too wide as too narrow.", "r²SCAN+U can choose the wrong magnetic order, or give one to a crystal that really has none."], "structure": {"cell": {"a": 5.363, "b": 10.479, "c": 5.275}, "sites": [["Mn", "4c", 0, 0.0848, 0.25], ["V", "4c", 0, 0.4325, 0.25], ["O", "4c", 0, 0.2741, 0.25], ["O", "8e", 0.2676, 0, 0]], "relaxed_in": "r²SCAN+U (U = 1.7 eV on Mn and 1 eV on V)", "starting_structure": "a calculated one from the Alexandria database"}, "values": {"mean_charges_e": {"Mn": 1.57, "V": 2.12, "O": -1.23}, "charges_of_unlike_sites_e": {"O1": -1.09, "O2": -1.3}, "mean_basin_volumes_Å3": {"Mn": 12.0, "V": 8.1, "O": 16.9}}, "ground_state": {"method": "r²SCAN+U", "program": "our DFT code", "energy_above_hull_meV_per_atom": 8, "magnetic_order": "ferromagnetic"}, "notes_on_the_results": {"notes": ["The basins leave out 5% of the cell, where the density is under 0.001 electrons per bohr³.", "The remaining notes are on the crystal's structure and ground state.", "The crystal's relaxation began in space group P-1 with 10 atoms in the primitive cell, and ended within 0.03 Å of the higher symmetry of space group Cmcm."]}, "run_times": {"this_property": ["Our DFT code, r²SCAN+U single point with Bader charges (10 atoms, 288 k-points, spin-polarised): 28 s on 16 vCPUs (Intel Xeon)."]}}